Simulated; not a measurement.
{"formula": "Cs2Sn3Br8", "space_group": "C2/m", "property": "Mössbauer parameters", "of": {"nucleus": "119Sn"}, "method": {"name": "r²SCAN+rVV10", "program": "dft", "known_error": "In our tests its isomer shifts missed 27 measured ones by 0.12 mm/s on average, and its splittings were typically a quarter off, and too large for tin(II)."}, "notes": ["The parameters are for atoms at rest. Velocities are for the γ ray of 23.87 keV. The splitting has the sign of eQVzz, for the excited level's tabulated quadrupole moment Q of −132 mb (Stone, IAEA, INDC(NDS)-0833, 2021). A site's number counts its element's sites in the structure's order.", "The isomer shift is against CaSnO₃ or SnO₂, from the density at the nucleus by a straight line that is fitted to the measured shifts of 27 sites. How well it ranks similar crystals hasn't been tested.", "Spin–orbit coupling is left out, which can move the gradients at and beside Sn. In our tests it moved some heavy elements' by next to nothing, and Bi's in Bi₂Se₃ by over half.", "The remaining notes are on the crystal's structure and ground state.", "The gap of a halide in r²SCAN+rVV10 is typically 25 to 35% too narrow, by our tests."], "caution": "The crystal's structure or ground state is in some doubt; see the notes after the results.", "structure": {"cell": {"a": 16.912, "b": 7.938, "c": 8.03, "beta": 107.77}, "sites": [["Cs", "4i", 0.2626, 0, 0.7998], ["Sn", "2a", 0, 0, 0], ["Sn", "4h", 0, 0.2345, 0.5], ["Br", "4i", 0.1268, 0, 0.3554], ["Br", "4i", 0.3976, 0, 0.5426], ["Br", "8j", 0.0975, 0.2528, 0.8713]], "relaxed_in": "r²SCAN+rVV10", "starting_structure": "a calculated one from the Alexandria database"}, "values": {"sites": {"Sn1": {"isomer_shift_mm_per_s": 4.26, "quadrupole_splitting_mm_per_s": 0.18, "Vzz_1e21_V_per_m2": -2.1, "asymmetry": 0.4, "Vzz_axis": "at 43° to its shortest bond (to Br)"}, "Sn2": {"isomer_shift_mm_per_s": 3.99, "quadrupole_splitting_mm_per_s": -0.44, "Vzz_1e21_V_per_m2": 4.9, "asymmetry": 0.67, "Vzz_axis": "at 49° to its shortest bond (to Br)"}}, "mean_isomer_shift_mm_per_s": 4.08}, "ground_state": {"method": "r²SCAN+rVV10", "program": "dft", "energy_above_hull_meV_per_atom": 69, "magnetic_order": "none"}, "notes_on_the_results": {"notes": ["By Löwdin's projections, Sn1's valence shell holds 1.97 s and 1.43 p electrons, of which the p orbital along the axis of Vzz holds 0.50 electrons, and the two across it 0.47 each on average; Sn2's valence shell holds 1.91 s and 1.50 p electrons, of which the p orbital along the axis of Vzz holds 0.46 electrons, and the two across it 0.52 each on average. These counts move charge from anions to cations, so they compare only between sites with like neighbours, and to about 0.03 electron. In our tests an imbalance of under 0.2 electron followed the gradient poorly. In a few test crystals an s electron was worth about +3.6 mm/s of shift, and a p electron −0.4.", "The remaining notes are on the crystal's structure and ground state.", "The crystal's relaxation moved far from the starting structure."]}, "run_times": {"this_property": ["r²SCAN+rVV10 single point with electric field gradients (13 atoms, 100 k-points): 15 s on 16 vCPUs (Intel Xeon).", "r²SCAN+rVV10 single point (13 atoms, 100 k-points): 25 s on 16 vCPUs (Intel Xeon).", "Together these used 11 vCPU-minutes."]}}